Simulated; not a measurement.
{"formula": "Cd2OS", "space_group": "Cm", "property": "Seebeck coefficient against doping and temperature", "of": {"carriers": "holes"}, "method": {"name": "Boltzmann equation at a constant relaxation time, on HSE06's bands with spin–orbit coupling, as our own script fitted them to its levels and r²SCAN's", "program": "The DFT code and BoltzTraP2 26.3.1", "known_error": "In our tests on 16 doped crystals with gaps under 1 eV in r²SCAN, it missed 66 measured coefficients by 20 μV/K in the median, and nine in ten by under 70."}, "notes": ["BoltzTraP2 interpolated the bands from 371 k-points that symmetry leaves distinct, and misses further points near the edges by about 2 meV.", "Each mass is that of one parabolic band with as many holes and the same conductivity or Seebeck coefficient.", "While one sign of carrier conducts, the coefficient depends on how the relaxation time changes with energy, and not on its length. The second set of values has scattering in proportion to the density of states, which in doped crystals missed measurements by more, nearly always falling short, and sometimes had the wrong sign.", "The highest power factor is sought among the dopings of 10¹⁷ to 10²¹ per cm³ that give the coefficient the carriers' own sign, and leave the Fermi level within 0.5 eV of the gap.", "Doping only moves the Fermi level in the static crystal's bands, which is crude at 10²¹ per cm³. Phonon drag and polarons are left out, and whether the crystal can be so doped or so heated isn't calculated.", "The remaining notes are on the crystal's structure and ground state.", "The gap of an oxide of Zn, Cd, In or tetravalent Sn in r²SCAN is often half the real one."], "caution": "Some of these results are doubtful; see the notes after them.", "values": {"net_doping_per_cm3": [1e+18, 1e+19, 1e+20, 1e+21], "seebeck_coefficient_microvolt_per_K": {"300 K": [610, 412, 220, 57], "600 K": [680, 482, 284, 93], "900 K": [705, 518, 320, 126]}, "seebeck_coefficient_with_scattering_by_density_of_states_microvolt_per_K": {"300 K": [556, 360, 181, 63], "600 K": [658, 460, 266, 94], "900 K": [306, 496, 304, 110]}, "seebeck_coefficient_by_axis_microvolt_per_K": {"best conducting": {"300 K": [611, 413, 221, 59], "600 K": [681, 483, 286, 92], "900 K": [710, 515, 317, 120]}, "second": {"300 K": [599, 400, 204, 8], "600 K": [650, 452, 253, 66], "900 K": [631, 505, 309, 148]}, "third": {"300 K": [575, 379, 196, 75], "600 K": [741, 545, 358, 250], "900 K": [642, 712, 520, 341]}}, "conductivity_over_relaxation_time_1e18_per_ohm_m_s": {"300 K": [0.032, 0.32, 3.1, 25], "600 K": [0.027, 0.27, 2.7, 23], "900 K": [0.024, 0.24, 2.3, 20]}, "conductivity_over_relaxation_time_by_axis_1e18_per_ohm_m_s": {"best conducting": {"300 K": [0.089, 0.89, 8.6, 71], "600 K": [0.076, 0.76, 7.5, 64], "900 K": [0.067, 0.67, 6.6, 57]}, "second": {"300 K": [0.0064, 0.064, 0.61, 3.1], "600 K": [0.0045, 0.045, 0.43, 2.6], "900 K": [0.0037, 0.035, 0.34, 2.6]}, "third": {"300 K": [0.00068, 0.0067, 0.058, 0.42], "600 K": [0.00056, 0.0056, 0.056, 0.65], "900 K": [0.0011, 0.0094, 0.096, 1.4]}}, "undoped_seebeck_coefficient_microvolt_per_K": {"900 K": -464}, "undoped_seebeck_coefficient_with_scattering_by_density_of_states_microvolt_per_K": {"900 K": -634}, "undoped_seebeck_coefficient_by_axis_microvolt_per_K": {"best conducting": {"900 K": -152}, "second": {"900 K": -667}, "third": {"900 K": -685}}, "undoped_conductivity_over_relaxation_time_1e18_per_ohm_m_s": {"900 K": 0.0055}, "undoped_conductivity_over_relaxation_time_by_axis_1e18_per_ohm_m_s": {"best conducting": {"900 K": 0.0067}, "second": {"900 K": 0.0051}, "third": {"900 K": 0.0048}}, "undoped_carriers_of_each_sign_per_cm3": {"900 K": 3.2e+16}, "fermi_level_below_the_valence_band_top_eV": {"300 K": [-0.12, -0.06, 0.01, 0.13], "600 K": [-0.3, -0.18, -0.05, 0.12], "900 K": [-0.49, -0.31, -0.13, 0.1]}, "conductivity_mass_in_electron_masses": {"300 K": [0.88, 0.88, 0.92, 1.1], "600 K": [1.0, 1.0, 1.1, 1.2], "900 K": [1.2, 1.2, 1.2, 1.4]}, "seebeck_mass_in_electron_masses": {"300 K": [2.5, 2.5, 2.4, 1.9], "600 K": [2.1, 2.1, 2.1, 1.6], "900 K": [1.9, 1.9, 1.8, 1.6]}, "highest_power_factor_over_relaxation_time_1e10_W_per_m_K2_s": {"300 K": 16, "600 K": 28, "900 K": 37}, "doping_at_that_power_factor_per_cm3": {"300 K": 2e+20, "600 K": 4e+20, "900 K": 5e+20}, "seebeck_coefficient_at_that_power_factor_microvolt_per_K": {"300 K": 160, "600 K": 178, "900 K": 182}, "gap_of_these_bands_eV": 1.19}, "structure": {"cell": {"a": 12.881, "b": 3.899, "c": 6.564, "beta": 102.65}, "sites": [["Cd", "2a", 0, 0, 0], ["Cd", "2a", 0.2127, 0, 0.697], ["Cd", "2a", 0.4479, 0, 0.4121], ["Cd", "2a", 0.7349, 0, 0.1439], ["O", "2a", 0.1714, 0, 0.003], ["O", "2a", 0.9079, 0, 0.2484], ["S", "2a", 0.4148, 0, 0.7768], ["S", "2a", 0.6493, 0, 0.4601]], "relaxed_in": "r²SCAN", "starting_structure": "a calculated one from the Alexandria database"}, "ground_state": {"method": "r²SCAN", "program": "dft", "energy_above_hull_meV_per_atom": 82, "magnetic_order": "none"}, "notes_on_the_results": {"notes": ["The bands are r²SCAN's, corrected by a fit to HSE06's own levels at 42 k-points. Near the edges the fit misses a point that is left out of it by about 4 meV, on average.", "The bands have a gap of 1.19 eV, against a gap of 0.56 eV in r²SCAN with spin–orbit coupling.", "Within 0.3 eV of their top, the valence bands have maxima at Γ (one valley).", "The undoped crystal's own electrons and holes change the coefficient by 10 μV/K or more up to 10¹⁸ per cm³ at 900 K, and the second set's often at heavier doping and lower temperature too. Those values hang on the gap, and on giving electrons and holes the same relaxation time.", "The undoped values hang on the gap, and the coefficient above all on the assumption that electrons and holes have the same relaxation time. At 900 K they hold only for a perfect crystal, since a real one's defects can outnumber so few carriers. At 300 and 600 K the gap is too wide for the sums to give them.", "The values without an axis are for grains of all orientations side by side. In so low a symmetry the axes are the conductivity's principal ones, which are found anew at each doping and temperature. It can conduct under 5% as well along the second and along the third as it does at best, so the coefficient there is of little use, and a few carriers of the other sign can set it.", "The remaining notes are on the crystal's structure and ground state.", "Another structure of this formula, one from Alexandria in space group I-42d, lies 10 meV per atom below the crystal."]}, "run_times": {"this_property": ["r²SCAN+SOC single point with band energies, 8 runs (8 atoms, 128 k-points): from 13 s (bands at 12 k-points) to 31 s (bands at 113 k-points) on 16 vCPUs (AMD EPYC), summing to 2.8 min.", "Gaussian-process model of a hybrid's correction to the bands, 3 runs: 2 to 3 s each on 4 vCPUs (AMD EPYC), summing to 7 s.", "HSE06+SOC single point with band energies, 2 runs (8 atoms, 30 k-points, light settings): 83 s (bands at 12 k-points) and 1.9 min (bands at 18 k-points) on 16 vCPUs (AMD EPYC).", "BoltzTraP2, band interpolation and Boltzmann transport (8 atoms, 12 bands, 371 irreducible k-points): 27 s on 4 vCPUs (AMD EPYC).", "BoltzTraP2, band interpolation and search for valleys (8 atoms, 12 bands, 371 irreducible k-points): 22 s on 4 vCPUs (AMD EPYC).", "Together these used 1.7 vCPU-hours."]}}